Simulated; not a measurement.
{"formula": "Zr2Au", "space_group": "I4/mmm", "property": "surface energy and work function", "of": {"face": "(0 0 1)", "termination": "half a plane of Au, with Zr at 1.87 Å beneath it as cut"}, "method": {"name": "r²SCAN on a slab", "program": "dft", "known_error": "In our r²SCAN tests, work functions were 0.2 eV too low on average and up to 0.7 (37 faces of 16 crystals), and five elements' mean surface energies within 21% of measurement; compounds' are untested."}, "notes": ["The surface stress is rough: in our test on one face of a metal, it went from 0.8 to 1.9 N/m with the mesh and the thickness.", "The cut leaves half of one plane on each side, and a face that ends in a whole plane can have very different values.", "The cut breaks 36.8 Zr–Au (2.99 Å), 18.4 Au–Au (3.30 Å) and 9.2 Zr–Zr (3.73 Å) bonds per nm², for the two new faces together.", "The slab is bare and stoichiometric. A learned potential (PET-OMat) chose its cut and starting positions, from which r²SCAN relaxed it. A reconstruction may have been missed, and no other thickness was tried.", "The values leave out spin–orbit coupling."], "caution": "The crystal's structure or ground state is in some doubt; see the notes after the results.", "structure": {"cell": {"a": 3.297, "c": 11.667}, "sites": [["Zr", "4e", 0, 0, 0.3402], ["Au", "2a", 0, 0, 0]], "relaxed_in": "r²SCAN", "starting_structure": "a measured one from the Crystallography Open Database", "slab": {"atoms": 18, "thickness_A": 17.5, "surface_cell": {"a": 4.66, "b": 4.66, "gamma": 90.0}}}, "values": {"surface_energy_J_per_m2": 1.5, "work_function_eV": 4.5, "tensile_surface_stress_averaged_over_directions_N_per_m": 2.1, "outer_atoms_move_out_from_slab_middle_A": {"Au": -0.2}}, "ground_state": {"method": "r²SCAN", "program": "dft", "energy_above_hull_meV_per_atom": 0, "magnetic_order": "none"}, "notes_on_the_results": {"notes": ["Another cut of this face gives 1.61 J/m², as the mean of its two sides.", "The remaining notes are on the crystal's structure and ground state.", "Learned potentials relaxed some other structures of this formula and put them higher, and DFT didn't calculate them, so one may still be lower."]}, "run_times": {"this_property": ["The learned potential PET-OMat, first guess at the structure, which DFT may not use (3 atoms): 11 s on 4 vCPUs (AMD EPYC).", "The learned potential PET-OMat, screening and relaxations of candidate slabs, 3 runs (at most 112 atoms): from 19 s (1 face) to 2.2 min (13 faces) on 16 vCPUs, summing to 3.0 min.", "r²SCAN relaxation in a fixed cell, 5 runs (cell with vacuum): from 14 s (9 atoms, 121 k-points, 4 steps) to 81 s (15 atoms, 66 k-points, 7 steps) on 16 vCPUs (AMD EPYC), summing to 3.2 min.", "r²SCAN single point, 5 runs: from 11 s (6 atoms, 12×12×12 k-mesh) to 76 s (15 atoms, 153 k-points, cell with vacuum) on 16 vCPUs (AMD EPYC), summing to 3.4 min.", "r²SCAN single point, 5 runs: from 31 s (9 atoms, 289 k-points, cell with vacuum) to 51 s (6 atoms, 1,785 k-points) on 4 vCPUs (AMD EPYC), summing to 3.5 min.", "Together these used 2.8 vCPU-hours.", "These runs were for 5 cuts of its faces together."]}}